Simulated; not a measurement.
{"formula": "LiBaYTe3", "space_group": "Cmcm", "property": "spin–orbit splittings at the band edges", "method": {"name": "r²SCAN with spin–orbit coupling", "program": "dft", "known_error": "In our tests on 11 semiconductors with no atom heavier than tellurium, r²SCAN's split-off energies were typically 5% under the measured ones (in Carrier and Wei, arXiv:cond-mat/0403409), while its gaps are usually too narrow, and its spin splittings have had only one test against measurement (Sakano et al., arXiv:1205.3005)."}, "notes": ["The bands, and so the gap, were made self-consistent with spin–orbit coupling, with no atom moved.", "The crystal has an inversion, which with time reversal keeps every level twofold, so no band's spins are split.", "Coordinates of k are in the reciprocal axes of the conventional cell.", "The remaining notes are on the crystal's structure and ground state.", "The gap in r²SCAN+rVV10 is typically 20 to 30% too narrow, by our tests.", "With spin–orbit coupling a gap in r²SCAN+rVV10 is usually too narrow, so it needn't be nearer the real one than the gap without."], "caution": "Some of these results are doubtful; see the notes after them.", "values": {"r²SCAN_gap_without_the_coupling_eV": 1.27, "r²SCAN_gap_with_the_coupling_eV": 1.02, "valence_top_at": "Γ", "conduction_bottom_at": "zone-boundary point k = (0, 1, 0)", "valence_spin_splitting_meV": 0, "valence_spin_splitting_coefficient_α_eV_Å": 0, "conduction_spin_splitting_meV": 0, "conduction_spin_splitting_coefficient_α_eV_Å": 0}, "structure": {"cell": {"a": 4.524, "b": 14.853, "c": 11.422}, "sites": [["Li", "4c", 0, 0.4712, 0.25], ["Ba", "4c", 0, 0.75, 0.25], ["Y", "4a", 0, 0, 0], ["Te", "4c", 0, 0.0733, 0.25], ["Te", "8f", 0, 0.3631, 0.0564]], "relaxed_in": "r²SCAN+rVV10", "starting_structure": "a calculated one, made by putting other elements into a structure from the Materials Project or the Crystallography Open Database and relaxing it with the learned potential PET-OMat"}, "ground_state": {"method": "r²SCAN+rVV10", "program": "dft", "energy_above_hull_meV_per_atom": 0, "magnetic_order": "none"}, "notes_on_the_results": {"notes": ["Without the coupling, the valence edge at Γ has three levels within 131 meV. With it, the second pair of levels there lies 65 meV lower than the first, and the third 471 meV lower. The closest fit to one threefold level has a split-off energy of 429 meV. That doesn't count as a value, since without the coupling another level lies only 294 meV beyond them, and may be among those pairs.", "Without the coupling, the conduction edge isn't a threefold level that lies clear of the other bands, so it gets no split-off energy."]}, "run_times": {"this_property": ["r²SCAN single point, 2 runs (12 atoms): 11 s (120 k-points) and 13 s (24 k-points) on 4 vCPUs (Intel Xeon).", "r²SCAN single point with band energies, 2 runs (12 atoms, 24 k-points): 9 s (bands at 8 k-points) and 16 s (bands at 49 k-points) on 4 vCPUs.", "r²SCAN+SOC single point with band energies (12 atoms, 24 k-points, with a search for the band edges over many further k-points): 9 s on 16 vCPUs (AMD EPYC).", "Together these used 5.7 vCPU-minutes."]}}